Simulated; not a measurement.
{"formula": "Y2TiPt3Ga4", "space_group": "P-4m2", "property": "Bader charges", "method": {"name": "r²SCAN, with Bader's analysis of the density", "program": "our DFT code", "known_error": "In our tests on over 100 crystals, our DFT code's and VASP's mean charges of an element differed by 0.01 e in the median, and by about 0.3 e at most, in perchlorates, where our DFT code's match a calculation with all the electrons."}, "notes": ["Sites are numbered by element in the order of the structure's list, and are given only where an element's atoms differ by 0.05 e or more.", "A Bader charge is not an oxidation state: in a salt it's usually smaller, and in an alloy it also counts how the atoms share the space.", "Our own script averages the atoms' charges, and gives any maximum of the density on a bond between two like atoms of a non-metal or metalloid to those atoms.", "Electrons between the atoms, as in an electride, count as an atom's unless the density has a maximum there.", "The values leave out spin–orbit coupling."], "values": {"mean_charges_e": {"Y": 1.79, "Ti": 1.28, "Pt": -1.67, "Ga": 0.04}, "charges_of_unlike_sites_e": {"Ga1": 0.53, "Ga2": 0.54, "Ga3": -0.46}, "mean_basin_volumes_Å3": {"Y": 15.7, "Ti": 11.6, "Pt": 26.0, "Ga": 16.0}}, "structure": {"cell": {"a": 4.049, "c": 11.286}, "sites": [["Y", "2g", 0, 0.5, 0.2489], ["Ti", "1a", 0, 0, 0], ["Pt", "1b", 0.5, 0.5, 0], ["Pt", "2g", 0, 0.5, 0.6358], ["Ga", "1c", 0.5, 0.5, 0.5], ["Ga", "1d", 0, 0, 0.5], ["Ga", "2g", 0, 0.5, 0.8547]], "relaxed_in": "r²SCAN", "starting_structure": "a calculated one from the Alexandria database"}, "ground_state": {"method": "r²SCAN", "program": "our DFT code", "energy_above_hull_meV_per_atom": 95, "magnetic_order": "none"}, "run_times": {"this_property": ["Our DFT code, r²SCAN single point with Bader charges (10 atoms, 432 k-points): 40 s on 4 vCPUs (AMD EPYC)."]}}